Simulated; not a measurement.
{"formula": "CoV4S8", "space_group": "P6_3/mmc", "property": "band gap", "method": {"name": "HSE06, without phonons or spin–orbit coupling", "program": "dft", "known_error": "In our tests on 44 magnetic insulators of 3d metals, HSE06 missed the measured gap, mostly an edge of absorption, by 0.7 eV on average, and was usually too wide."}, "notes": ["Whether the gap is direct is judged in the zone of the magnetic cell, which is twice as large as the crystal's primitive cell and folds its bands.", "HSE06 can open a false gap in a magnetic chalcogenide, pnictide or intermetallic compound of V, Cr, Fe, Co or Ni that is really a metal, or make a real gap far too wide: in one of our tests three times the measured one.", "The remaining notes are on the crystal's structure and ground state.", "r²SCAN can give a metal moments that are too large, or that the real one lacks, and can choose the wrong order."], "caution": "The crystal's structure or ground state is in some doubt; see the notes after the results.", "values": {"band_gap_eV": 0.73, "gap_type": "indirect", "least_direct_gap_eV": 0.8}, "structure": {"cell": {"a": 6.413, "c": 11.809}, "sites": [["Co", "2a", 0, 0, 0], ["V", "2b", 0, 0, 0.25], ["V", "6h", 0.4937, 0.9874, 0.25], ["S", "4f", "1/3", "2/3", 0.1233], ["S", "12k", 0.1666, 0.3332, 0.627]], "relaxed_in": "r²SCAN", "starting_structure": "a guess, made by putting other elements into another crystal's structure, and relaxing or resizing it with learned potentials"}, "ground_state": {"method": "r²SCAN", "program": "dft", "energy_above_hull_meV_per_atom": 42, "band_gap_eV": 0.0, "magnetic_order": "antiferromagnetic", "kind_of_order_is_decided_in_this_method": false}, "notes_on_the_results": {"notes": ["The structure was relaxed as a metal's, since r²SCAN leaves it no gap.", "The remaining notes are on the crystal's structure and ground state.", "Another structure of this formula, one built by analogy in space group P-1, lies 21 meV per atom below the crystal.", "The magnetic order is undecided, since the lowest states are too close to rank with confidence.", "In its magnetic order, a distortion shifts atoms by up to 0.06 Å, which is averaged out in the structure that is given.", "The ground state's bands, in r²SCAN, touch or overlap only slightly, and that functional can close a real gap."]}, "run_times": {"this_property": ["HSE06 single point with band energies, 5 runs (52 atoms, 8 k-points, spin-polarised): from 2.6 min to 4.8 min (both of those: bands at 6 k-points) on 32 vCPUs (AMD EPYC), summing to 17 min.", "PBEsol+U single point, 5 runs (52 atoms, 4 k-points, spin-polarised): 20 to 35 s each on 4 vCPUs (AMD EPYC), summing to 2.3 min.", "PBEsol+U search for the lowest filling of the orbitals (52 atoms, 4 k-points, spin-polarised, light settings): 7.7 min on 16 vCPUs (AMD EPYC).", "Together these used 11 vCPU-hours."]}}